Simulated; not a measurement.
{"formula": "VIr", "space_group": "Cmmm", "property": "the formation energy and the cohesive energy", "method": {"name": "the RPA on formation and cohesion, starting from the crystal as relaxed in r²SCAN", "program": "VASP 6.6.1", "as_run": ["VASP calculated the energy by the RPA, with exact exchange, on r²SCAN's orbitals, for the structure that r²SCAN relaxed, and moved no atom."], "by_quantity": ["formation energy: RPA"], "in_general": "Exact exchange plus correlation in the random-phase approximation (RPA), on r²SCAN's orbitals, for the relaxed crystal, its elements and most free atoms, without vibrations. It takes metals and magnets. In our tests it missed 41 measured formation enthalpies by 0.05 eV per atom on average, and r²SCAN by 0.07. Twelve light insulators' cohesive energies were 0.1 to 0.4 eV per atom below the measurements in Goldzak et al. (2022). VASP gives the exchange and correlation energies. In a second check, our DFT code repeats them for the crystal and most elements, but no free atom. Our own scripts combine and extrapolate runs with several cutoffs, k-meshes, boxes and frozen cores.", "caveats": ["The error is judged from the changes with the k-mesh and from tests against a second program. It leaves out the RPA's own error.", "The RPA's orbitals, r²SCAN's and not PBEsol's, were chosen here partly because they matched measured energies and volumes slightly better, in tests that may have included this crystal."]}, "notes": ["VASP calculated the energy by the RPA, with exact exchange, on r²SCAN's orbitals, for the structure that r²SCAN relaxed, and moved no atom.", "The error is judged from the changes with the k-mesh and from tests against a second program. It leaves out the RPA's own error. Between two forms of one formula the elements cancel, which usually leaves an error of 0.01 to 0.025 eV per atom. The calculations went as far as 96 k-points for VIr."], "values": {"formation_energy_by_the_RPA_in_eV_per_atom": -0.59, "cohesive_energy_by_the_RPA_in_eV_per_atom": null}, "structure": {"cell": {"a": 5.747, "b": 6.731, "c": 2.811}, "sites": [["V", "4g", 0.2034, 0, 0], ["Ir", "4j", 0, 0.2833, 0.5]], "relaxed_in": "r²SCAN", "starting_structure": "a measured one from the Crystallography Open Database"}, "notes_on_the_results": {"notes": ["Formation energy by the RPA: −0.59 ± 0.03 eV per atom, from bcc V (space group Im-3m) and fcc Ir (space group Fm-3m), whose energies were found beforehand. Solid V and Ir are as r²SCAN+rVV10 relaxed them.", "r²SCAN itself gives a formation energy of −0.606 eV per atom.", "There is no cohesive energy by the RPA, since this set-up has no energy for a free atom of V. r²SCAN itself gives a cohesive energy of 6.50 eV per atom.", "VIr was run without spin, as is any gapless alloy with at most 0.5 μB on an atom and a net 0.15 per atom, and the error has no allowance for its moments."], "on_the_method": {"uncertainty_of_the_calculation": {"formation energy": "0.03 eV per atom"}}}, "run_times": {"this_calculation": ["Choice of k-meshes: 2 s on 4 vCPUs (AMD EPYC).", "VASP, r²SCAN ground state (4 atoms, 3,456 k-points): 9.1 min on 16 vCPUs (AMD EPYC).", "VASP, RPA@r²SCAN total energy with its ground state (4 atoms, 16 k-points, 460 eV cutoff, all bands, 307 eV response cutoff): 10 min on 16 vCPUs (AMD EPYC).", "VASP, RPA@r²SCAN total energy at reduced cutoffs with its ground state, 2 runs (4 atoms, 380 eV cutoff, bands to 220 eV, 150 eV response cutoff): 4.5 min (16 k-points) and 5.3 min (45 k-points) on 16 vCPUs.", "VASP, RPA@r²SCAN total energy at reduced cutoffs with its ground state (4 atoms, 96 k-points, 380 eV cutoff, bands to 220 eV, 150 eV response cutoff): 13 min on 32 vCPUs (AMD EPYC).", "Together these used 14 vCPU-hours."]}}